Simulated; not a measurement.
{"formula": "Sr2Ca4As3F2", "space_group": "I4/mmm", "property": "electric field gradients and quadrupole couplings", "method": {"name": "r²SCAN", "program": "dft", "known_error": "In our tests on 74 crystals, 83 quadrupole couplings of various elements lay typically 10% from the measured ones, and within 25% four times in five, though small ones can be far off."}, "notes": ["The gradients are for atoms at rest. Vzz is the tensor's principal value of largest size. A coupling is the size of eQVzz/h, for the isotope's tabulated quadrupole moment Q (Stone, IAEA, INDC(NDS)-0833, 2021). A site's number counts its element's sites in the structure's order."], "caution": "Some of these results are doubtful; see the notes after them.", "structure": {"cell": {"a": 4.662, "c": 24.109}, "sites": [["Sr", "4e", 0, 0, 0.2993], ["Ca", "8g", 0, 0.5, 0.0771], ["As", "2a", 0, 0, 0], ["As", "4e", 0, 0, 0.1675], ["F", "4e", 0, 0, 0.4047]], "relaxed_in": "r²SCAN", "starting_structure": "a calculated one from the Alexandria database"}, "values": {"sites": {"Sr": {"Vzz_1e21_V_per_m2": -3.13, "asymmetry": 0.0, "isotope": "87Sr", "quadrupole_coupling_size_MHz": 23.1, "highest_NQR_line_MHz": 3.85}, "Ca": {"Vzz_1e21_V_per_m2": 1.66, "asymmetry": 0.06, "isotope": "43Ca", "quadrupole_coupling_size_MHz": 1.64, "highest_NQR_line_MHz": 0.351}, "As1": {"Vzz_1e21_V_per_m2": -4.33, "asymmetry": 0.0, "Vzz_axis": "along c", "isotope": "75As", "quadrupole_coupling_size_MHz": 32.5, "highest_NQR_line_MHz": 16.3}, "As2": {"Vzz_1e21_V_per_m2": -1.95, "asymmetry": 0.0, "Vzz_axis": "along c (towards a neighbouring Sr)", "isotope": "75As", "quadrupole_coupling_size_MHz": 14.6, "highest_NQR_line_MHz": 7.32}, "F": {"Vzz_1e21_V_per_m2": -2.55, "asymmetry": 0.0}}}, "ground_state": {"method": "r²SCAN", "program": "dft", "energy_above_hull_meV_per_atom": 64, "magnetic_order": "none"}, "notes_on_the_results": {"notes": ["By Löwdin's projections, As1's p orbital along the axis of Vzz holds 1.42 electrons, and the two across it 1.41 each on average; As2's p orbital along the axis of Vzz holds 1.41 electrons, and the two across it 1.39 each on average. These counts move charge from anions to cations, so they compare only between sites with like neighbours, and to about 0.03 electron. In our tests an imbalance of under 0.2 electron followed the gradient poorly.", "At Sr, Ca and F, a coarser mesh of k-points may change the gradient by up to a quarter, or by 0.04 × 10²¹ V/m² where it is small."]}, "run_times": {"this_property": ["r²SCAN single point with electric field gradients (11 atoms, 800 k-points): 13 s on 16 vCPUs (AMD EPYC).", "r²SCAN single point with electric field gradients (11 atoms, 324 k-points): 24 s on 4 vCPUs (AMD EPYC).", "r²SCAN single point (11 atoms, 324 k-points): 21 s on 4 vCPUs (AMD EPYC).", "Together these used 6.5 vCPU-minutes."]}}